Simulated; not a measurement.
{"formula": "Rb2HgSe", "space_group": "Fm-3m", "property": "effective masses", "method": {"name": "r²SCAN+rVV10 without spin–orbit coupling or phonons, as the bare bands' conductivity masses, averaged over each edge's carriers at 300 K", "program": "The DFT code and BoltzTraP2 26.3.1", "known_error": "In our tests against HSE06 with spin–orbit coupling, r²SCAN's mean masses were 8% off for the electrons of 12 semiconductors and 13% off for the holes of nine, which were mostly too light."}, "notes": ["The distance to the next band is the least at one k-point, among the states within 0.1 eV of the edge.", "Spin–orbit coupling on its heavy atoms can change the masses markedly.", "Coordinates of k are in the reciprocal axes of the conventional cell.", "The remaining notes are on the crystal's structure and ground state.", "The gap in r²SCAN+rVV10 is typically 20 to 30% too narrow, by our tests.", "With spin–orbit coupling a gap in r²SCAN+rVV10 is usually too narrow, so it needn't be nearer the real one than the gap without."], "structure": {"cell": {"a": 8.158}, "sites": [["Rb", "8c", 0.25, 0.25, 0.25], ["Hg", "4a", 0, 0, 0], ["Se", "4b", 0.5, 0.5, 0.5]], "relaxed_in": "r²SCAN+rVV10", "starting_structure": "a calculated one from the Alexandria database"}, "values": {"electron_mass_mₑ": 0.38, "electron_density_of_states_mass_mₑ": 1.9, "effective_density_of_conduction_states_at_300_K_per_cm3": 6.4e+19, "conduction_bottom_at": "near k = (0.48, 0, 0)", "distance_to_the_next_conduction_band_eV": 1.1, "hole_mass_mₑ": 1.0, "hole_density_of_states_mass_mₑ": 3.6, "effective_density_of_valence_states_at_300_K_per_cm3": 1.7e+20, "valence_top_at": "L", "distance_to_the_next_valence_band_eV": 0.27}, "ground_state": {"method": "r²SCAN+rVV10", "program": "dft", "energy_above_hull_meV_per_atom": 38, "magnetic_order": "none"}, "run_times": {"this_property": ["r²SCAN+rVV10 single point with band energies, 4 runs (4 atoms, 4×4×4 k-mesh): from 9 s (bands at 20 k-points) to 11 s (bands at 248 k-points) on 4 vCPUs (Intel Xeon), summing to 39 s.", "r²SCAN+rVV10 single point with band energies, 2 runs (4 atoms, 4×4×4 k-mesh, bands at 320 k-points): 7 to 9 s each on 16 vCPUs (Intel Xeon).", "BoltzTraP2, band interpolation and Boltzmann transport (4 atoms, 4 bands, 593 irreducible k-points): 21 s on 4 vCPUs (AMD EPYC).", "Together these used 8.3 vCPU-minutes."]}}